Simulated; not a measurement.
{"formula": "Zn8Se7S", "space_group": "F-43m", "property": "point defect", "of": {"defect": "S on Zn's site", "site": ["Zn", "16e", 0.6216, 0.6216, 0.6216]}, "method": {"name": "r²SCAN supercell at one k-point, searched from several starting structures in PBEsol, corrected for its size, and set against HSE06's band edges, with the energies of the states that are stable or nearly so from a larger supercell of 128 atoms", "program": "VASP 6.6.1, with our DFT code for the band edges and the permittivity, and pydefect 0.10.1 for the correction", "known_error": "This sort of defect wasn't checked systematically, but donors' levels deeper than 0.1 eV were 0.4 eV from measured ones on average, and anion vacancies' 0.6 eV; formation energies were 0.5 eV off for Schottky and Frenkel pairs, nearly all in halides, and a like calculation of neutral oxygen vacancies was 0.8 eV off; those tests had no larger supercell."}, "notes": ["The remaining notes are on the crystal's structure and ground state.", "The gap in r²SCAN is typically 20 to 30% too narrow, by our tests."], "caution": "Some of these results are doubtful; see the notes after them.", "structure": {"cell": {"a": 11.264}, "sites": [["Zn", "16e", 0.1252, 0.1252, 0.1252], ["Zn", "16e", 0.6216, 0.6216, 0.6216], ["Se", "4a", 0, 0, 0], ["Se", "24g", 0.5006, 0.25, 0.25], ["S", "4b", 0.5, 0.5, 0.5]], "relaxed_in": "r²SCAN", "starting_structure": "an ordered model of a disordered alloy, made by putting other elements into a structure from the Materials Project or the Crystallography Open Database and relaxing it with the learned potential PET-OMat"}, "values": {"host_band_gap_eV": 2.47, "stable_charges": [1, 0, -1, -2], "further_charges_may_be_stable": true, "transition_levels": [{"charges": "+1/0", "above_valence_band_eV": 0.33, "below_conduction_band_eV": 2.14}, {"charges": "0/-1", "above_valence_band_eV": 1.58, "below_conduction_band_eV": 0.89}, {"charges": "-1/-2", "above_valence_band_eV": 1.6, "below_conduction_band_eV": 0.87}], "formation_energy_with_fermi_level_at_valence_band_top_eV": {"+2": 2.04, "+1": 1.96, "0": 2.29, "-1": 3.87, "-2": 5.47}, "formation_energy_with_fermi_level_in_mid_gap_eV": 2.29, "growth_for_these_energies": {"favours_the_defect": "most", "chemical_potentials_from_elements_at_0_K_eV": {"S": -0.26, "Zn": -1.7}, "in_equilibrium_with": ["elemental Se", "solid ZnS from the Materials Project"]}, "opposite_growth": {"chemical_potentials_from_elements_at_0_K_eV": {"S": -1.96, "Zn": 0.0}, "in_equilibrium_with": ["elemental Zn", "solid ZnSe from the Materials Project"], "adds_to_formation_energy_eV": 3.4}, "unpaired_electrons": {"+1": 1, "0": 0, "-1": 1, "-2": 0}, "capture_of_a_carrier": {"charge_before": -1, "captures": "hole", "zero_phonon_line_eV": 1.58, "relaxation_energy_eV": 1.05, "mean_phonon_energy_meV": null, "huang_rhys_factor": null, "classical_barrier_to_nonradiative_capture_eV": null, "emission_peak_if_radiative_eV": null, "emission_width_at_300_K_eV": null}}, "ground_state": {"method": "r²SCAN", "program": "our DFT code", "energy_above_hull_meV_per_atom": 5, "magnetic_order": "none"}, "notes_on_the_results": {"notes": ["Charges from +4 to −2 were calculated, in a supercell of 64 atoms whose images lie 11.3 Å apart. There, at one mean-value k-point, away from Γ, VASP relaxed 50 defect structures with PBEsol, and then, with r²SCAN, the best at each charge that the defect held. A relaxation stops, often at its first step in the second functional, once it is predicted to gain under 4 meV more in the first or 8 meV in the second, and that gain is counted. One that runs out of steps may have up to 50 meV left. The size correction (after Kumagai and Oba) uses a static permittivity of 9.4. Each of two sites of Zn had its own search through the charges. The numbers here are for the site Zn2, on which the defect costs least in r²SCAN, to within 0.05 eV, at a charge of 0.", "Aligned by the mean electrostatic potential, HSE06's valence-band top lies 0.34 eV below r²SCAN's, and its conduction-band bottom 0.22 eV above r²SCAN's, whose gap is 1.91 eV with the supercell's settings. Unless it is said below, a deep level stays put while those edges move, so its depth changes by that edge's shift.", "With r²SCAN, VASP also relaxed the states that are stable or nearly so in a larger supercell, of 128 atoms whose images lie 15.9 Å apart, and corrected them likewise. That changed their energies by +0.18 eV at +2, +0.05 eV at +1, −0.02 eV at 0, +0.02 eV at −1 and +0.10 eV at −2. The results include those changes, while the structures, the relaxation that follows a capture and any other state's energy are the first cell's. Counting from the valence-band top, the first cell alone gave (+2/+1) at 0.04 eV; (+1/0) at 0.40 eV; (0/−2) at 1.53 eV.", "At a charge of +1, with one unpaired electron and 75% of the atoms' spin on two S and two Se, it has 3 Se at 2.32 to 2.51 Å, where Zn had 1 S at 2.37 Å and 3 Se at 2.46 Å (of which 1 S is now 3.10 Å away), and lies 0.5 Å off the site. At a charge of 0, it has 3 Se at 2.40 to 2.49 Å, where Zn had 1 S at 2.37 Å and 3 Se at 2.46 Å (of which 1 S is now 3.34 Å away), and lies 0.9 Å off the site. At a charge of −1, with one unpaired electron and 68% of the atoms' spin on one S and one Se, it has 1 S at 2.11 Å and 1 Zn at 2.47 Å, where Zn had 1 S at 2.37 Å and 3 Se at 2.46 Å (of which 3 Se are now 2.89 to 3.47 Å away), and lies 1.3 Å off the site, and one S atom has moved 0.8 Å away from the defect's site. At a charge of −2, it has 1 S at 2.15 Å and 2 Zn at 2.39 Å, where Zn had 1 S at 2.37 Å and 3 Se at 2.46 Å (of which 3 Se are now 3.03 to 3.63 Å away), and lies 1.8 Å off the site, and one S atom has moved 1.3 Å away from the defect's site.", "These energies put the crystal 5 meV per atom above its competing phases of other formulas, which is within the functional's error, so it is taken as level with them, which narrows the chemical potentials' range or fixes them.", "At a charge of −1 the defect can capture a hole from the valence-band top, which frees 1.58 eV. The atoms then rearrange, by 15.1 amu^½ Å in mass-weighted distance, and give 1.05 eV to phonons, so the emission peaks at 0.53 eV. Of that relaxation, 0.07 eV is the correction for the cell's size, mostly for the ions' polarisation beyond it. The motion and its forces are only those within the cell. An atom moves by 1.5 Å or more, so that distance is too long if a like site lies nearer. By the forces that set off that motion, the phonons' mean energy is 9 meV, and so the Huang–Rhys factor is 113. That makes the band 0.23 eV wide at half its height in the cold, and 0.55 eV at 300 K. The two states' parabolas cross 0.07 eV up, which is the classical barrier to capture without light. Any error in HSE06's gap passes into these energies. One pair of parabolas doesn't describe so long a move, so the phonons' energy, the Huang–Rhys factor and the barrier can't be trusted. By these energies so much of what the capture frees goes to phonons that it would hardly give light, so its peak and width are only for information. In our tests in GaN, this method's emission peaks were 0.15 to 0.9 eV too low.", "The levels on the other site are only for information, and are from r²SCAN's energies in the first supercell, counted from HSE06's valence-band top. On Zn1 it costs 0.10 eV more in mid-gap, and has (+2/+1) at 0.14 eV; (+1/0) at 0.57 eV; (0/−2) at 1.63 eV.", "A separate search, for the crystal's doping limits, found this defect lower in the first supercell, with a formation energy at the valence-band top of 1.71 eV at a charge of +2, though perhaps on another site. So a stable charge or a level may be missing or wrong here.", "At a charge of +2, where it isn't stable, the last carriers may be the band's own, which only so small a cell holds near the defect. The level (+1/0) lies inside r²SCAN's own valence band, and would leave the gap if it moved with that edge to HSE06's. The charge −1 is stable by only 0.01 eV, which is within this method's error, so it may not be stable at all. Only the nearest neighbours are listed, so longer bonds may be left out. An element's sites are numbered in the order in which the structure lists them. HSE06 often makes so wide a gap too narrow, by a few tenths of an eV or, in the widest, by over 2 eV, so levels may lie further from one edge or both than is given, and one just inside the true gap may be missed. The edges' error also passes into the formation energies of charged states, and of those with a shallow or localised carrier."]}, "run_times": {"this_property": ["Our DFT code, r²SCAN single point (16 atoms, 3×3×3 k-mesh): 11 s on 4 vCPUs (AMD EPYC).", "Our DFT code, HSE06 single point with band energies (16 atoms, 3×3×3 k-mesh, bands at 1 k-point): 40 s on 16 vCPUs (AMD EPYC).", "Our DFT code, r²SCAN single point with band energies (16 atoms, 4×4×4 k-mesh, bands at 4 k-points): 17 s on 4 vCPUs (AMD EPYC).", "Our DFT code, r²SCAN DFPT Γ-point phonons, permittivity and Born charges with their ground state (16 atoms, 4×4×4 k-mesh, further k-points of its own for the field's response): 63 s on 16 vCPUs (AMD EPYC).", "pydefect, finite-size charge corrections, 51 runs: 1 to 3 s each on 4 vCPUs, summing to 97 s.", "Its runs, timed or not, include those on the perfect crystal, and any on an element, but not those behind its hull of competing phases."]}}